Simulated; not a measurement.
{"formula": "Zn2NiO4", "space_group": "Imma", "property": "magnetic moments under pressure", "method": {"name": "r²SCAN+U (U = 2.4 eV on Ni), from cells of slightly less and more volume with the shape and atoms relaxed, at 0 K", "program": "dft", "known_error": "In our tests of r²SCAN on three strongly magnetic metals, the net moment's fall with pressure was within 12% of the measured one in two of them, but three times too small in YFe₂, and in 29 crystals whose d ln m/d ln V was 1 or more, another meta-GGA found no magnetic order in half, and typically differed by a factor of two in the rest."}, "notes": ["The remaining notes are on the crystal's structure and ground state.", "r²SCAN+U can choose the wrong magnetic order, or give one to a crystal that really has none."], "caution": "Some of these results are doubtful; see the notes after them.", "values": {"log_moment_slope_with_log_volume": 3.22, "hydrostatic_bulk_modulus_GPa": 176}, "structure": {"cell": {"a": 5.761, "b": 5.825, "c": 8.444}, "sites": [["Zn", "4c", 0.25, 0.25, 0.25], ["Zn", "4e", 0, 0.25, 0.6411], ["Ni", "4a", 0, 0, 0], ["O", "8h", 0, 0.0148, 0.2214], ["O", "8i", 0.2221, 0.25, 0.9985]], "relaxed_in": "r²SCAN+U (U = 2.4 eV on Ni)", "starting_structure": "a guess, made by putting other elements into another crystal's structure, and relaxing or resizing it with learned potentials"}, "ground_state": {"method": "r²SCAN+U", "program": "dft", "energy_above_hull_meV_per_atom": 75, "magnetic_order": "ferrimagnetic"}, "notes_on_the_results": {"notes": ["With 2% less and more volume (steps of 0.02 in ln V), and the shape and atoms relaxed, in the same magnetic order, the pressure changes by +3.70 and −3.36 GPa, which is a bulk modulus of 176 GPa. Each 1% of volume changes a by 0.38%, b by 0.35% and c by 0.27%.", "The integral of the spin density's size, which is 0.19 μB per atom, changes by −6.37% when squeezed and by +6.51% when stretched, so d ln m/d ln V is 3.22.", "Its elastic constants didn't settle whether the structure is mechanically stable, and these results are for it with its symmetry kept.", "The remaining notes are on the crystal's structure and ground state.", "The crystal comes out as a metal with its U, which suits insulators: a U favours moments, and an order of charges or orbitals that would open a gap can be missed."]}, "run_times": {"this_property": ["r²SCAN+U relaxation in a fixed cell, 6 runs (14 atoms, 576 k-points, spin-polarised): from 23 s (1 step) to 39 s (4 steps) on 16 vCPUs (AMD EPYC), summing to 3.2 min."]}}